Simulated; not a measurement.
{"material": "amorphous SiO₂/largely crystalline HfO₂ with an oxide layer of 50% Gd and 50% La, at 10.9×10¹⁴ cations/cm²", "family": "thinner and thicker dipole layers between amorphous silica and largely crystalline hafnia", "design": {"dopant": "Gd", "codopant": "La", "share": 50, "cations": 12}, "added_cations_1e14_per_cm2": {"Gd": 5.44, "La": 5.44}, "method": "Learned potentials made this structure. NEP89 quenched the two films, and PET-MAD relaxed them, and then, with every mass set to 25 u, melted the middle of the stack at 5000 K, held it at 3200 K for 4.5 ps, cooled it to 1400 K in 9 ps and then to 100 K, and relaxed it. r²SCAN in VASP at 420 eV (PAW, Γ point, dipole correction) then relaxed it for up to 12 steps, towards 0.12 eV/Å. Atoms tagged 0 stayed where the potentials put them, and those tagged 2 moved as one body. A threshold shift is the vacuum step of a blank, which is the same stack with a layer of HfO₂, less this stack's. The learned potential is poor for open 4f shells, so it melted Y in place of Gd, and only the DFT relaxation tells the two apart. There Gd is trivalent, with its 4f electrons held in the core, so their levels are left out of the gap. Our DFT code has no PAW file of Eu, Gd or Yb with 4f in the core, so VASP calculated these cells. The undoped ones are our DFT code's. The blank's layer has as many cations as this one. What HSE06 adds to the blank is taken from a blank with eight. No cell was tested for whether bonds still join the silica to the hafnia.", "check_against_measurements": "At this dose the method failed its check. With La, Al and Y, mean shifts from the blank were 0.37 V off, where predicting no shift gives 0.29, though the three came out in the measured order. From the stack with no layer, which wasn't the check's zero, they were 0.20 V off. The measured values were interpolated or scaled from other doses, and the other elements and quantities are unchecked at this one. Measured with Gd alone, in other stacks: about −0.35 V from a cap of unknown dose, though +0.11 V without the gate's silicon overlayer (Caraveo-Frescas et al., Applied Physics Letters, 2012). Measured with La alone, in other stacks: −55 mV for each 10¹⁴/cm² (Suarez-Segovia et al., IEEE Electron Device Letters), and −0.35 V from a cap of unknown dose (Sato et al., VLSI Symposium 2008).", "limits": "There is no silicon channel, gate metal or fixed charge, and the layer was put at the interface by hand. The potentials have no explicit long-range electrostatics. PET-MAD's energies favour large dipoles more than r²SCAN's do, so it probably exaggerates differences between layers. The slab's free faces can set its gap. The melt's height is fixed by an assumed volume for each oxide, which the added thickness mostly repeats.", "note": "This is one small glass. Its step scatters from glass to glass by 0.6 to 1.2 V, depending on the layer, so only the mean of many is a prediction. A state's shares are of its weight inside VASP's PAW spheres, and another division would give other shares.", "zero_of_the_shifts": "The blank only adds HfO₂ to HfO₂, which should shift nothing, yet its vacuum step lies 0.41 ± 0.05 V from that of the stack with no layer, for an unknown cause. So the zero of these shifts is unsure by about that much, and those from the blank were mostly more negative than the measured ones.", "threshold_shift_of_all_cells_V": {"mean": -0.717, "standard_error": 0.077, "cells": 127, "mean_from_the_stack_with_no_layer": -0.307}, "r2SCAN": {"vacuum_step_hafnia_less_silica_eV": 0.357, "slab_gap_eV": 3.802, "highest_filled_state_shares": {"Si": 0.0, "O": 0.88, "Hf": 0.06, "Gd": 0.06, "La": 0.0}, "lowest_empty_state_shares": {"Si": 0.0, "O": 0.18, "Hf": 0.8, "Gd": 0.01, "La": 0.01}, "threshold_shift_V": -1.097, "largest_force_left_eV_per_angstrom": 0.691, "dopants": {"Gd": {"effective_coordination_number": 5.81, "oxygen_bond_angstrom": 2.321, "share_of_its_oxygens_on_Si": 0.57, "share_of_its_oxygens_on_Hf": 0.47}, "La": {"effective_coordination_number": 5.78, "oxygen_bond_angstrom": 2.456, "share_of_its_oxygens_on_Si": 0.61, "share_of_its_oxygens_on_Hf": 0.35}}, "Si_O_Si_bridges": 37, "oxygens_on_one_Si": 22, "O_O_bonds": 0}, "structure_from_the_learned_potentials": {"cell_angstrom": [10.5, 10.5, 32.0], "elements": "Si O O Si Si Si Si O O Si Si O Si O O O O O O Si O O Si O O O O Si O Si O Si O O O O O O Si O O O Si O Si O Si Si O Si O Si Si O O Si O O O O O O O Si O Si O O O O O O O O O O Hf O O O O O O Hf Hf O Hf Hf Hf Hf O Hf O O Hf Hf Hf O O O O O O Hf Hf O O O O O O O Hf O O Hf O O O O O Hf O Hf O O O O O O O Hf O Hf O Hf Hf O O O Hf O Hf Hf O O O Gd O La O O O La O Gd La O Gd O La O O Gd La O O Gd La O O O O Gd", "tags": "111001111100101010001101100110101000101010111000011100101001101101110101111211211211111112111211211121221121112122111221211122121221121121112211111111111111111111111111111111", "positions_angstrom": [[1.397, 1.099, 13.199], [4.973, 5.406, 10.146], [0.014, 5.268, 15.644], [3.596, 3.694, 6.713], [5.059, 10.08, 8.533], [10.277, 2.15, 15.253], [2.291, 3.553, 12.099], [8.576, 0.62, 11.904], [0.304, 2.198, 13.726], [3.883, 8.799, 14.233], [6.963, 6.134, 8.3], [6.933, 4.547, 8.591], [9.784, 10.148, 11.387], [4.485, 0.013, 5.322], [6.734, 5.913, 12.193], [4.47, 0.942, 7.836], [5.593, 4.743, 17.725], [0.477, 1.61, 7.98], [4.698, 9.013, 7.385], [1.615, 8.083, 7.172], [2.349, 8.374, 14.522], [10.254, 5.772, 9.467], [4.222, 6.594, 6.666], [8.026, 3.77, 10.94], [6.06, 2.366, 16.575], [10.227, 4.294, 7.322], [6.672, 10.283, 8.699], [4.88, 9.302, 11.464], [3.439, 3.713, 10.966], [5.058, 1.201, 6.319], [6.401, 0.193, 17.892], [3.952, 9.093, 5.921], [10.127, 0.035, 9.85], [4.401, 7.62, 5.385], [2.312, 8.982, 5.962], [0.42, 6.954, 7.099], [4.828, 9.694, 15.194], [8.428, 6.353, 7.598], [4.536, 3.874, 9.801], [5.656, 6.439, 7.408], [0.556, 10.376, 12.486], [4.059, 3.789, 8.26], [7.312, 0.262, 12.894], [6.682, 1.628, 13.525], [7.29, 3.287, 9.606], [4.502, 2.638, 5.869], [7.608, 0.792, 7.8], [0.862, 3.185, 7.797], [8.03, 2.126, 8.672], [5.916, 6.433, 10.92], [0.953, 4.383, 11.565], [1.171, 5.106, 10.109], [9.959, 5.845, 7.838], [2.048, 3.235, 6.697], [9.427, 8.601, 11.561], [10.395, 0.1, 8.234], [7.017, 6.917, 9.757], [1.39, 3.783, 9.223], [3.802, 5.15, 6.064], [4.424, 9.838, 9.998], [3.762, 9.413, 12.638], [8.996, 0.065, 7.371], [2.193, 1.946, 12.091], [5.571, 3.926, 16.301], [0.916, 9.347, 7.972], [9.923, 5.888, 14.302], [5.751, 2.818, 10.028], [6.252, 9.949, 11.942], [6.688, 1.162, 6.484], [2.115, 6.346, 10.372], [2.917, 7.122, 7.58], [8.805, 2.828, 15.24], [8.436, 2.124, 17.787], [8.883, 7.111, 14.544], [6.482, 4.662, 15.171], [6.713, 0.305, 26.678], [7.966, 4.224, 21.297], [6.115, 6.16, 23.768], [8.643, 6.082, 25.038], [3.191, 10.489, 22.46], [2.507, 2.906, 19.847], [9.907, 4.041, 24.296], [5.147, 10.34, 20.657], [9.176, 8.334, 18.063], [6.712, 6.298, 18.792], [8.691, 9.668, 21.774], [9.595, 0.816, 20.623], [5.164, 6.729, 22.0], [0.163, 2.42, 23.331], [5.241, 5.882, 25.547], [9.702, 5.499, 21.717], [5.53, 2.555, 23.794], [4.103, 5.057, 21.916], [3.554, 9.473, 25.506], [6.707, 10.238, 21.888], [10.312, 5.95, 23.709], [7.58, 7.66, 24.331], [0.638, 8.416, 21.973], [5.004, 2.542, 19.654], [0.504, 8.061, 17.175], [6.625, 4.883, 26.521], [0.13, 2.074, 19.452], [0.345, 7.582, 24.801], [5.473, 9.924, 25.487], [2.375, 8.953, 21.317], [6.447, 8.394, 22.603], [7.387, 2.748, 24.588], [3.47, 7.761, 22.817], [6.539, 3.285, 22.197], [2.63, 8.045, 19.527], [1.965, 2.545, 24.422], [1.359, 3.622, 22.189], [2.717, 0.616, 24.25], [6.039, 7.952, 25.658], [0.843, 2.785, 16.322], [8.926, 7.494, 21.067], [2.385, 0.079, 20.011], [6.358, 0.337, 23.87], [4.599, 4.168, 24.524], [8.283, 6.374, 17.484], [3.487, 6.613, 26.049], [2.916, 4.191, 23.283], [7.256, 6.163, 21.179], [1.406, 6.647, 18.645], [8.522, 9.339, 24.949], [9.866, 0.873, 24.393], [7.568, 1.148, 20.522], [8.878, 2.469, 26.627], [5.806, 7.536, 17.453], [1.814, 5.708, 24.015], [4.434, 1.359, 25.074], [6.73, 1.907, 18.781], [7.63, 4.216, 19.347], [8.155, 0.997, 25.508], [5.022, 6.624, 19.969], [10.181, 9.415, 23.587], [8.279, 4.124, 25.722], [0.159, 4.819, 18.553], [0.413, 0.642, 22.193], [7.662, 8.076, 19.532], [2.437, 7.74, 24.805], [1.432, 9.672, 24.554], [3.665, 1.444, 20.754], [0.74, 3.863, 20.256], [7.802, 9.858, 14.13], [3.356, 0.458, 17.37], [10.107, 0.602, 15.763], [7.413, 3.704, 13.289], [2.647, 4.368, 13.459], [0.008, 8.87, 14.847], [4.051, 3.551, 15.805], [9.111, 7.572, 23.069], [4.647, 7.366, 14.054], [1.151, 0.713, 17.936], [2.732, 5.584, 17.556], [2.115, 4.528, 15.795], [2.72, 6.691, 12.589], [2.32, 0.7, 14.439], [7.772, 0.743, 16.069], [9.835, 10.027, 19.079], [6.732, 7.567, 15.34], [3.931, 2.4, 22.537], [9.188, 4.862, 13.31], [4.124, 1.247, 15.615], [9.018, 6.415, 11.517], [10.182, 7.268, 19.606], [1.989, 5.489, 20.204], [9.074, 4.223, 17.28], [4.624, 9.245, 18.423], [0.53, 6.676, 13.381], [4.955, 7.68, 11.262], [8.376, 9.112, 16.464], [9.472, 2.83, 21.606], [3.895, 4.628, 19.454]]}, "structure_after_r2SCAN": {"cell_angstrom": [10.5, 10.5, 32.0], "elements": "Si O O Si Si Si Si O O Si Si O Si O O O O O O Si O O Si O O O O Si O Si O Si O O O O O O Si O O O Si O Si O Si Si O Si O Si Si O O Si O O O O O O O Si O Si O O O O O O O O O O Hf O O O O O O Hf Hf O Hf Hf Hf Hf O Hf O O Hf Hf Hf O O O O O O Hf Hf O O O O O O O Hf O O Hf O O O O O Hf O Hf O O O O O O O Hf O Hf O Hf Hf O O O Hf O Hf Hf O O O Gd O La O O O La O Gd La O Gd O La O O Gd La O O Gd La O O O O Gd", "tags": "111001111100101010001101100110101000101010111000011100101001101101110101111211211211111112111211211121221121112122111221211122121221121121112211111111111111111111111111111111", "positions_angstrom": [[1.194, 1.117, 13.2], [4.939, 5.3, 10.186], [-0.702, 4.948, 15.889], [3.596, 3.694, 6.713], [5.059, 10.08, 8.533], [9.857, 1.956, 15.244], [2.2, 3.517, 12.034], [8.474, 0.313, 11.734], [0.043, 2.138, 13.791], [3.602, 8.956, 14.071], [6.963, 6.134, 8.3], [6.933, 4.547, 8.591], [9.801, 9.949, 11.366], [4.485, 0.013, 5.322], [6.599, 5.966, 12.215], [4.47, 0.942, 7.836], [4.999, 4.735, 17.661], [0.477, 1.61, 7.98], [4.698, 9.013, 7.385], [1.615, 8.083, 7.172], [2.059, 8.511, 14.341], [10.238, 5.789, 9.46], [4.222, 6.594, 6.666], [7.979, 3.788, 10.926], [5.749, 2.471, 16.568], [10.227, 4.294, 7.322], [6.672, 10.283, 8.699], [4.701, 9.235, 11.378], [3.384, 3.537, 10.93], [5.058, 1.201, 6.319], [5.437, 0.173, 17.578], [3.952, 9.093, 5.921], [10.143, -0.08, 9.845], [4.401, 7.62, 5.385], [2.312, 8.982, 5.962], [0.42, 6.954, 7.099], [4.617, 9.814, 14.983], [8.428, 6.353, 7.598], [4.5, 3.793, 9.806], [5.656, 6.439, 7.408], [0.426, 10.344, 12.524], [4.059, 3.789, 8.26], [7.23, 0.029, 12.755], [6.661, 1.418, 13.393], [7.263, 3.276, 9.589], [4.502, 2.638, 5.869], [7.608, 0.792, 7.8], [0.862, 3.185, 7.797], [8.03, 2.126, 8.672], [5.787, 6.426, 10.913], [0.897, 4.471, 11.548], [1.167, 5.143, 10.072], [9.959, 5.845, 7.838], [2.048, 3.235, 6.697], [9.659, 8.356, 11.644], [10.395, 0.1, 8.234], [6.942, 6.892, 9.773], [1.39, 3.783, 9.223], [3.802, 5.15, 6.064], [4.321, 9.842, 9.93], [3.539, 9.472, 12.464], [8.996, 0.065, 7.371], [1.831, 1.976, 12.002], [5.048, 3.908, 16.249], [0.916, 9.347, 7.972], [9.55, 5.661, 14.505], [5.741, 2.756, 9.995], [6.115, 9.763, 11.85], [6.688, 1.162, 6.484], [2.146, 6.34, 10.353], [2.917, 7.122, 7.58], [8.372, 2.624, 15.194], [7.896, 1.583, 17.709], [8.597, 6.975, 14.38], [5.936, 4.642, 15.079], [6.017, 0.077, 26.556], [7.278, 3.948, 21.17], [5.39, 5.952, 23.648], [7.946, 5.853, 24.916], [2.546, 10.258, 22.364], [1.867, 2.682, 19.782], [9.211, 3.813, 24.174], [4.494, 10.135, 20.566], [8.557, 8.147, 17.996], [6.016, 6.274, 18.666], [8.039, 9.478, 21.753], [8.939, 0.578, 20.572], [4.437, 6.528, 21.888], [-0.524, 2.192, 23.245], [4.544, 5.653, 25.425], [8.968, 5.257, 21.634], [4.828, 2.331, 23.694], [3.417, 4.845, 21.79], [2.857, 9.244, 25.384], [6.052, 9.992, 21.785], [9.611, 5.716, 23.6], [6.883, 7.431, 24.209], [-0.088, 8.181, 21.861], [4.334, 2.266, 19.435], [-0.137, 7.89, 17.092], [5.929, 4.654, 26.399], [-0.529, 1.845, 19.429], [-0.351, 7.354, 24.68], [4.777, 9.696, 25.365], [1.641, 8.764, 21.232], [5.796, 8.133, 22.44], [6.69, 2.52, 24.466], [2.773, 7.54, 22.71], [5.84, 3.047, 22.076], [1.839, 7.814, 19.479], [1.268, 2.316, 24.3], [0.641, 3.446, 22.114], [2.021, 0.388, 24.128], [5.342, 7.724, 25.536], [0.369, 2.544, 16.375], [8.236, 7.252, 20.969], [1.765, -0.132, 19.926], [5.662, 0.109, 23.748], [3.902, 3.94, 24.402], [7.621, 6.198, 17.435], [2.79, 6.384, 25.927], [2.228, 3.975, 23.169], [6.57, 5.88, 20.913], [0.683, 6.371, 18.546], [7.825, 9.11, 24.827], [9.169, 0.645, 24.271], [6.912, 0.84, 20.398], [8.181, 2.24, 26.505], [5.186, 7.47, 17.322], [1.117, 5.479, 23.893], [3.737, 1.13, 24.952], [6.146, 1.656, 18.694], [6.978, 3.694, 19.243], [7.459, 0.769, 25.386], [4.305, 6.569, 19.864], [9.478, 9.174, 23.5], [7.583, 3.896, 25.6], [-0.599, 4.593, 18.574], [-0.199, 0.413, 22.106], [7.013, 7.979, 19.469], [1.74, 7.512, 24.683], [0.735, 9.443, 24.432], [3.033, 1.232, 20.649], [0.1, 3.621, 20.185], [7.708, 9.594, 13.972], [2.551, -0.085, 17.229], [9.659, 0.381, 15.634], [7.112, 3.565, 13.334], [2.619, 4.272, 13.394], [-0.335, 8.715, 14.72], [3.537, 3.424, 15.883], [8.409, 7.328, 22.96], [4.317, 7.462, 13.94], [0.454, 0.453, 17.887], [2.073, 5.384, 17.446], [1.547, 4.371, 15.628], [2.474, 6.637, 12.671], [2.247, 0.813, 14.351], [7.18, 0.53, 15.844], [9.25, 9.751, 19.097], [6.326, 7.367, 15.237], [3.244, 2.196, 22.425], [8.968, 4.682, 13.348], [3.755, 1.096, 15.965], [8.862, 6.178, 11.562], [9.484, 7.018, 19.513], [1.328, 5.249, 20.075], [8.353, 3.863, 17.292], [3.866, 8.971, 18.439], [0.563, 6.175, 14.059], [4.743, 7.621, 11.164], [7.668, 8.95, 16.458], [8.754, 2.557, 21.564], [3.246, 4.424, 19.33]]}, "run_times": ["melt and quench of 2 cells with the learned potential PET-MAD, 64 runs (174 atoms): 2,532 to 4,941 s each on 4 vCPUs (AMD EPYC, Intel Xeon).", "r²SCAN relaxation in VASP, 127 runs (174 atoms): 2,236 to 8,205 s each on 16 vCPUs (AMD EPYC, Intel Xeon).", "HSE06 single point in VASP, 4 runs (174 atoms): 1,864 to 2,504 s each on 16 vCPUs (AMD EPYC, Intel Xeon)."]}